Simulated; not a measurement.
{"material": "amorphous B₀.₅Mg₀.₅O₀.₉₁N₀.₂₃ on 4H-SiC", "family": "amorphous insulators on GaN and silicon carbide", "design": {"channel": "4H-SiC", "host": "B", "guest": "Mg", "share": 0.5, "nitrogen": 0.2}, "what": "one periodic stack of amorphous B₀.₅Mg₀.₅O₀.₉₁N₀.₂₃ and 4H-SiC(0001), with two interfaces", "formula": "Mg30B30C120H24N16O63Si120", "method": "Quenched from the melt with the learned potential PET-MAD, and partly relaxed in r²SCAN with the channel's inner planes held. The barriers use this stack's line-up, HSE06 edges for the channel, and dielectric-dependent PBE0 edges for the vibrating glass. The channel is two mirrored halves, whose backs are capped with hydrogen and face each other across a gap.", "check_against_measurements": {"summary": "Barriers for holes were compared with 18 photoemission values from three groups, mostly of simple oxides on GaN. A change of insulator within one group's values was 0.63 eV off, against 1.03 eV for predicting no change, but among the metal oxides alone it was hardly better than predicting no change. Barriers for electrons failed the same check (1.6 eV off, no better than no change), and oxynitrides, the interface's own dipole and the other properties are unchecked.", "properties": {"barrier for holes": {"bar": "missed, with an error in a change of 0.63 eV, where 0.5 was allowed and predicting no change gives 1.03", "least_change_taken_as_resolved": "0.65 eV"}}, "failed": {"barrier for electrons": "an error in a change of 1.63 eV, against a bar of 0.50 and 1.60 for predicting no change"}}, "known_limit": "Against 12 measured cases on GaN and SiC, ten of this method's conduction edges were within about 0.8 eV, as often high as low. MgO's was about 3 eV too low, and that of an oxide of Al and Ti 1.5 eV too high. So a change in the barrier for electrons between insulators was no better than predicting none.", "caveats": ["By our own rule, a cell is partly crystallised if its cations' strongest Bragg peak is over half a perfect crystal's. Glassy ones have 0.15 to 0.4 of it, and some lie between.", "The hybrid's gaps of these glasses can miss those of real films by about 2 eV either way. Silica's is 9.9 eV against a measured 8.9 (Afanas'ev and Stesmans, 2000), and MgO's barriers on GaN are 2.3 eV for holes and 0.1 for electrons, against a measured 1.2 and 2.8 (Supardan and colleagues, 2019)."], "why_null": "On GaN, this method put the conduction edge about 3 eV too low for MgO, and 1.5 eV too high for an oxide of Al and Ti, so it gives no barrier for electrons for insulators like those.", "quench_ps": 13.8, "partly_crystallised": false, "strongest_bragg_peak_of_the_cations": 0.137, "barriers_ev": {"electrons": null, "holes": 2.102}, "r2scan_gap_at_one_k_point_ev": 2.582, "largest_force_left_ev_angstrom": 0.057, "structure_from_learned_potential": {"lattice_angstrom": [[9.228, 5.328, 0.0], [-9.228, 5.328, 0.0], [0.0, 0.0, 45.674]], "sites_fractional": [["Si", 0.9963, 0.497, 0.5984], ["Si", 0.1642, 0.8328, 0.5962], ["Si", 0.992, 0.9994, 0.5997], ["Si", 0.1723, 0.3386, 0.5985], ["Si", 0.3283, 0.6627, 0.5999], ["Si", 0.3253, 0.1561, 0.6011], ["Si", 0.4975, 0.5083, 0.602], ["Si", 0.6677, 0.8311, 0.5997], ["Si", 0.5058, 0.0079, 0.5999], ["Si", 0.6729, 0.3314, 0.6026], ["Si", 0.8263, 0.658, 0.6015], ["Si", 0.839, 0.1733, 0.5988], ["C", 0.1637, 0.6649, 0.5858], ["C", 0.3353, 0.9997, 0.5851], ["C", 0.1635, 0.1645, 0.5872], ["C", 0.3347, 0.5024, 0.5849], ["C", 0.4986, 0.8337, 0.5884], ["C", 0.4981, 0.3321, 0.5913], ["C", 0.6649, 0.6647, 0.5858], ["C", 0.8296, 0.0012, 0.5859], ["C", 0.6705, 0.1693, 0.5856], ["C", 0.8303, 0.4967, 0.5858], ["C", 0.9939, 0.8319, 0.587], ["C", 0.0046, 0.3354, 0.5848], ["Si", 0.1661, 0.6657, 0.5444], ["Si", 0.3344, 0.0007, 0.5443], ["Si", 0.166, 0.166, 0.545], ["Si", 0.3341, 0.5008, 0.5443], ["Si", 0.4997, 0.8333, 0.5455], ["Si", 0.5001, 0.3335, 0.5465], ["Si", 0.6661, 0.6657, 0.545], ["Si", 0.8324, 0.0001, 0.5446], ["Si", 0.6675, 0.1676, 0.5446], ["Si", 0.8319, 0.4989, 0.5449], ["Si", 0.9978, 0.8328, 0.545], ["Si", 0.0008, 0.3337, 0.5442], ["C", 0.1667, 0.5, 0.5312], ["C", 0.3333, 0.8333, 0.5312], ["C", 0.1667, 1.0, 0.5312], ["C", 0.3333, 0.3333, 0.5312], ["C", 0.5, 0.6667, 0.5312], ["C", 0.5, 0.1667, 0.5312], ["C", 0.6667, 0.5, 0.5312], ["C", 0.8333, 0.8333, 0.5312], ["C", 0.6667, 1.0, 0.5312], ["C", 0.8333, 0.3333, 0.5312], ["C", 0.0, 0.6667, 0.5312], ["C", 0.0, 0.1667, 0.5312], ["Si", 0.1667, 0.5, 0.4897], ["Si", 0.3333, 0.8333, 0.4897], ["Si", 0.1667, 1.0, 0.4897], ["Si", 0.3333, 0.3333, 0.4897], ["Si", 0.5, 0.6667, 0.4897], ["Si", 0.5, 0.1667, 0.4897], ["Si", 0.6667, 0.5, 0.4897], ["Si", 0.8333, 0.8333, 0.4897], ["Si", 0.6667, 1.0, 0.4897], ["Si", 0.8333, 0.3333, 0.4897], ["Si", 0.0, 0.6667, 0.4897], ["Si", 0.0, 0.1667, 0.4897], ["C", 0.1667, 0.6667, 0.4759], ["C", 0.3333, 0.0, 0.4759], ["C", 0.1667, 0.1667, 0.4759], ["C", 0.3333, 0.5, 0.4759], ["C", 0.5, 0.8333, 0.4759], ["C", 0.5, 0.3333, 0.4759], ["C", 0.6667, 0.6667, 0.4759], ["C", 0.8333, 0.0, 0.4759], ["C", 0.6667, 0.1667, 0.4759], ["C", 0.8333, 0.5, 0.4759], ["C", 0.0, 0.8333, 0.4759], ["C", 0.0, 0.3333, 0.4759], ["Si", 0.1667, 0.6667, 0.4346], ["Si", 0.3333, 0.0, 0.4346], ["Si", 0.1667, 0.1667, 0.4346], ["Si", 0.3333, 0.5, 0.4346], ["Si", 0.5, 0.8333, 0.4346], ["Si", 0.5, 0.3333, 0.4346], ["Si", 0.6667, 0.6667, 0.4346], ["Si", 0.8333, 0.0, 0.4346], ["Si", 0.6667, 0.1667, 0.4346], ["Si", 0.8333, 0.5, 0.4346], ["Si", 0.0, 0.8333, 0.4346], ["Si", 0.0, 0.3333, 0.4346], ["C", 1.0, 0.5, 0.421], ["C", 0.1667, 0.8333, 0.421], ["C", 0.0, 0.0, 0.421], ["C", 0.1667, 0.3333, 0.421], ["C", 0.3333, 0.6667, 0.421], ["C", 0.3333, 0.1667, 0.421], ["C", 0.5, 0.5, 0.421], ["C", 0.6667, 0.8333, 0.421], ["C", 0.5, 1.0, 0.421], ["C", 0.6667, 0.3333, 0.421], ["C", 0.8333, 0.6667, 0.421], ["C", 0.8333, 0.1667, 0.421], ["Si", 1.0, 0.5, 0.3795], ["Si", 0.1667, 0.8333, 0.3795], ["Si", 0.0, 0.0, 0.3795], ["Si", 0.1667, 0.3333, 0.3795], ["Si", 0.3333, 0.6667, 0.3795], ["Si", 0.3333, 0.1667, 0.3795], ["Si", 0.5, 0.5, 0.3795], ["Si", 0.6667, 0.8333, 0.3795], ["Si", 0.5, 1.0, 0.3795], ["Si", 0.6667, 0.3333, 0.3795], ["Si", 0.8333, 0.6667, 0.3795], ["Si", 0.8333, 0.1667, 0.3795], ["C", 0.1667, 0.6667, 0.3657], ["C", 0.3333, 0.0, 0.3657], ["C", 0.1667, 0.1667, 0.3657], ["C", 0.3333, 0.5, 0.3657], ["C", 0.5, 0.8333, 0.3657], ["C", 0.5, 0.3333, 0.3657], ["C", 0.6667, 0.6667, 0.3657], ["C", 0.8333, 0.0, 0.3657], ["C", 0.6667, 0.1667, 0.3657], ["C", 0.8333, 0.5, 0.3657], ["C", 0.0, 0.8333, 0.3657], ["C", 0.0, 0.3333, 0.3657], ["H", 0.1667, 0.6667, 0.3423], ["H", 0.3333, 0.0, 0.3423], ["H", 0.1667, 0.1667, 0.3423], ["H", 0.3333, 0.5, 0.3423], ["H", 0.5, 0.8333, 0.3423], ["H", 0.5, 0.3333, 0.3423], ["H", 0.6667, 0.6667, 0.3423], ["H", 0.8333, 0.0, 0.3423], ["H", 0.6667, 0.1667, 0.3423], ["H", 0.8333, 0.5, 0.3423], ["H", 0.0, 0.8333, 0.3423], ["H", 0.0, 0.3333, 0.3423], ["Si", 0.0044, 0.5109, 0.0005], ["Si", 0.1694, 0.8391, 0.999], ["Si", 0.0018, 0.0089, 0.0], ["Si", 0.1655, 0.3408, 0.9995], ["Si", 0.3349, 0.6684, 0.9992], ["Si", 0.3346, 0.1727, 0.999], ["Si", 0.5029, 0.5057, 0.9995], ["Si", 0.6705, 0.8386, 0.0017], ["Si", 0.502, 0.0055, 0.9996], ["Si", 0.6686, 0.3425, 0.0], ["Si", 0.8348, 0.6801, 0.9995], ["Si", 0.8417, 0.1777, 0.0012], ["C", 0.171, 0.6739, 0.0139], ["C", 0.3354, 0.0059, 0.013], ["C", 0.1689, 0.175, 0.0128], ["C", 0.3349, 0.5031, 0.0132], ["C", 0.501, 0.8369, 0.0126], ["C", 0.5009, 0.338, 0.0135], ["C", 0.667, 0.6711, 0.0147], ["C", 0.8353, 0.0067, 0.0146], ["C", 0.6695, 0.1733, 0.0131], ["C", 0.8367, 0.5103, 0.0123], ["C", 0.004, 0.8415, 0.0134], ["C", 0.0039, 0.344, 0.0147], ["Si", 0.1674, 0.6678, 0.0551], ["Si", 0.3335, 0.0011, 0.0547], ["Si", 0.1672, 0.1685, 0.0548], ["Si", 0.3333, 0.5002, 0.0549], ["Si", 0.4996, 0.8335, 0.0548], ["Si", 0.4998, 0.3338, 0.0549], ["Si", 0.6667, 0.6671, 0.0555], ["Si", 0.8337, 0.0009, 0.0555], ["Si", 0.6668, 0.1676, 0.0548], ["Si", 0.8342, 0.502, 0.0547], ["Si", 0.0007, 0.8346, 0.0548], ["Si", 0.001, 0.3354, 0.0556], ["C", 0.1667, 0.5, 0.0688], ["C", 0.3333, 0.8333, 0.0688], ["C", 0.1667, 1.0, 0.0688], ["C", 0.3333, 0.3333, 0.0688], ["C", 0.5, 0.6667, 0.0688], ["C", 0.5, 0.1667, 0.0688], ["C", 0.6667, 0.5, 0.0688], ["C", 0.8333, 0.8333, 0.0688], ["C", 0.6667, 1.0, 0.0688], ["C", 0.8333, 0.3333, 0.0688], ["C", 0.0, 0.6667, 0.0688], ["C", 0.0, 0.1667, 0.0688], ["Si", 0.1667, 0.5, 0.1103], ["Si", 0.3333, 0.8333, 0.1103], ["Si", 0.1667, 1.0, 0.1103], ["Si", 0.3333, 0.3333, 0.1103], ["Si", 0.5, 0.6667, 0.1103], ["Si", 0.5, 0.1667, 0.1103], ["Si", 0.6667, 0.5, 0.1103], ["Si", 0.8333, 0.8333, 0.1103], ["Si", 0.6667, 1.0, 0.1103], ["Si", 0.8333, 0.3333, 0.1103], ["Si", 0.0, 0.6667, 0.1103], ["Si", 0.0, 0.1667, 0.1103], ["C", 0.1667, 0.6667, 0.1241], ["C", 0.3333, 0.0, 0.1241], ["C", 0.1667, 0.1667, 0.1241], ["C", 0.3333, 0.5, 0.1241], ["C", 0.5, 0.8333, 0.1241], ["C", 0.5, 0.3333, 0.1241], ["C", 0.6667, 0.6667, 0.1241], ["C", 0.8333, 0.0, 0.1241], ["C", 0.6667, 0.1667, 0.1241], ["C", 0.8333, 0.5, 0.1241], ["C", 0.0, 0.8333, 0.1241], ["C", 0.0, 0.3333, 0.1241], ["Si", 0.1667, 0.6667, 0.1654], ["Si", 0.3333, 0.0, 0.1654], ["Si", 0.1667, 0.1667, 0.1654], ["Si", 0.3333, 0.5, 0.1654], ["Si", 0.5, 0.8333, 0.1654], ["Si", 0.5, 0.3333, 0.1654], ["Si", 0.6667, 0.6667, 0.1654], ["Si", 0.8333, 0.0, 0.1654], ["Si", 0.6667, 0.1667, 0.1654], ["Si", 0.8333, 0.5, 0.1654], ["Si", 0.0, 0.8333, 0.1654], ["Si", 0.0, 0.3333, 0.1654], ["C", 1.0, 0.5, 0.179], ["C", 0.1667, 0.8333, 0.179], ["C", 0.0, 0.0, 0.179], ["C", 0.1667, 0.3333, 0.179], ["C", 0.3333, 0.6667, 0.179], ["C", 0.3333, 0.1667, 0.179], ["C", 0.5, 0.5, 0.179], ["C", 0.6667, 0.8333, 0.179], ["C", 0.5, 1.0, 0.179], ["C", 0.6667, 0.3333, 0.179], ["C", 0.8333, 0.6667, 0.179], ["C", 0.8333, 0.1667, 0.179], ["Si", 1.0, 0.5, 0.2205], ["Si", 0.1667, 0.8333, 0.2205], ["Si", 0.0, 0.0, 0.2205], ["Si", 0.1667, 0.3333, 0.2205], ["Si", 0.3333, 0.6667, 0.2205], ["Si", 0.3333, 0.1667, 0.2205], ["Si", 0.5, 0.5, 0.2205], ["Si", 0.6667, 0.8333, 0.2205], ["Si", 0.5, 1.0, 0.2205], ["Si", 0.6667, 0.3333, 0.2205], ["Si", 0.8333, 0.6667, 0.2205], ["Si", 0.8333, 0.1667, 0.2205], ["C", 0.1667, 0.6667, 0.2343], ["C", 0.3333, 0.0, 0.2343], ["C", 0.1667, 0.1667, 0.2343], ["C", 0.3333, 0.5, 0.2343], ["C", 0.5, 0.8333, 0.2343], ["C", 0.5, 0.3333, 0.2343], ["C", 0.6667, 0.6667, 0.2343], ["C", 0.8333, 0.0, 0.2343], ["C", 0.6667, 0.1667, 0.2343], ["C", 0.8333, 0.5, 0.2343], ["C", 0.0, 0.8333, 0.2343], ["C", 0.0, 0.3333, 0.2343], ["H", 0.1667, 0.6667, 0.2577], ["H", 0.3333, 0.0, 0.2577], ["H", 0.1667, 0.1667, 0.2577], ["H", 0.3333, 0.5, 0.2577], ["H", 0.5, 0.8333, 0.2577], ["H", 0.5, 0.3333, 0.2577], ["H", 0.6667, 0.6667, 0.2577], ["H", 0.8333, 0.0, 0.2577], ["H", 0.6667, 0.1667, 0.2577], ["H", 0.8333, 0.5, 0.2577], ["H", 0.0, 0.8333, 0.2577], ["H", 0.0, 0.3333, 0.2577], ["O", 0.8402, 0.2052, 0.7969], ["Mg", 0.3485, 0.8387, 0.9431], ["O", 0.6219, 0.4079, 0.7054], ["Mg", 0.5653, 0.2885, 0.892], ["O", 0.5014, 0.3645, 0.8616], ["Mg", 0.4211, 0.8654, 0.8731], ["Mg", 0.1908, 0.1592, 0.7287], ["O", 0.8479, 0.907, 0.6803], ["Mg", 0.9927, 0.0221, 0.8519], ["O", 0.2766, 0.4865, 0.6786], ["O", 0.5327, 0.6404, 0.8982], ["Mg", 0.2133, 0.9254, 0.8911], ["Mg", 0.4022, 0.0385, 0.7047], ["B", 0.6811, 0.0197, 0.7343], ["O", 0.0698, 0.4391, 0.7492], ["O", 0.0384, 0.5234, 0.9628], ["O", 0.1209, 0.2356, 0.854], ["B", 0.6035, 0.6807, 0.652], ["B", 0.7718, 0.7893, 0.951], ["B", 0.4665, 0.4507, 0.7624], ["O", 0.1232, 0.4354, 0.8312], ["Mg", 0.4687, 0.6616, 0.8147], ["B", 0.8694, 0.3487, 0.6484], ["O", 0.2774, 0.8682, 0.7296], ["Mg", 0.0638, 0.6251, 0.9164], ["N", 0.2878, 0.8687, 0.8382], ["O", 0.6461, 0.6673, 0.6803], ["O", 0.384, 0.1992, 0.8156], ["O", 0.8632, 0.2052, 0.6346], ["O", 0.1468, 0.6469, 0.7012], ["O", 0.8131, 0.8514, 0.9233], ["Mg", 0.5461, 0.4029, 0.8158], ["O", 0.5916, 0.1424, 0.6831], ["N", 0.357, 0.4454, 0.7833], ["Mg", 0.0903, 0.3924, 0.8769], ["Mg", 0.6758, 0.1843, 0.9493], ["O", 0.413, 0.0572, 0.781], ["Mg", 0.3098, 0.2972, 0.8767], ["Mg", 0.6276, 0.5658, 0.8688], ["Mg", 0.1216, 0.447, 0.7053], ["B", 0.993, 0.5112, 0.7461], ["Mg", 0.3688, 0.4853, 0.9346], ["B", 0.4104, 0.6043, 0.8818], ["O", 0.9535, 0.445, 0.8943], ["Mg", 0.9331, 0.0985, 0.7819], ["O", 0.1218, 0.2548, 0.8008], ["O", 0.7488, 0.559, 0.9023], ["B", 0.8321, 0.9099, 0.6507], ["N", 0.6902, 0.8213, 0.6374], ["O", 0.6887, 0.8404, 0.9652], ["B", 0.7644, 0.7792, 0.6962], ["Mg", 0.3805, 0.8781, 0.765], ["O", 0.6086, 0.6029, 0.8277], ["N", 0.8612, 0.1955, 0.9641], ["Mg", 0.0348, 0.8815, 0.9416], ["N", 0.3178, 0.714, 0.7959], ["N", 0.9619, 0.0263, 0.7412], ["O", 0.2914, 0.1042, 0.6362], ["O", 0.6707, 0.3493, 0.9641], ["Mg", 0.7654, 0.793, 0.8267], ["O", 0.173, 0.8373, 0.9631], ["O", 0.6427, 0.8695, 0.8112], ["O", 0.9808, 0.4798, 0.6341], ["B", 0.0031, 0.884, 0.7938], ["O", 0.1027, 0.8576, 0.8067], ["N", 0.7137, 0.2302, 0.9052], ["B", 0.6019, 0.1627, 0.6539], ["B", 0.1236, 0.3115, 0.8288], ["O", 0.4665, 0.0694, 0.8901], ["O", 0.3298, 0.1744, 0.9632], ["O", 0.8511, 0.4458, 0.7387], ["O", 0.5584, 0.9281, 0.7433], ["B", 0.1673, 0.7304, 0.7255], ["O", 0.5064, 0.0066, 0.9635], ["O", 0.9628, 0.0031, 0.6362], ["B", 0.1686, 0.5158, 0.9602], ["N", 0.3097, 0.6404, 0.9608], ["O", 0.998, 0.0159, 0.9646], ["N", 0.4842, 0.543, 0.6396], ["O", 0.2708, 0.9348, 0.6746], ["O", 0.7826, 0.9643, 0.854], ["Mg", 0.4831, 0.0897, 0.8234], ["O", 0.6817, 0.3007, 0.8153], ["B", 0.6715, 0.9561, 0.8352], ["O", 0.6032, 0.9568, 0.9033], ["O", 0.3938, 0.2992, 0.9174], ["Mg", 0.7406, 0.5522, 0.7397], ["B", 0.6007, 0.0825, 0.8984], ["Mg", 0.6665, 0.4855, 0.6635], ["B", 0.9929, 0.2752, 0.9466], ["B", 0.4791, 0.3455, 0.715], ["O", 0.9982, 0.7588, 0.9044], ["O", 0.3763, 0.2068, 0.709], ["O", 0.521, 0.0419, 0.6355], ["N", 0.6998, 0.3142, 0.6413], ["O", 0.1999, 0.0562, 0.9192], ["O", 0.9463, 0.9552, 0.8095], ["N", 0.262, 0.1773, 0.77], ["Mg", 0.6779, 0.5122, 0.9434], ["B", 0.7637, 0.2563, 0.8058], ["O", 0.5923, 0.0162, 0.8434], ["N", 0.9677, 0.248, 0.9153], ["N", 0.8281, 0.7026, 0.9621], ["Mg", 0.6936, 0.8443, 0.8903], ["O", 0.2621, 0.7785, 0.9046], ["Mg", 0.7616, 0.2908, 0.7075], ["B", 0.257, 0.2928, 0.7848], ["Mg", 0.1885, 0.4987, 0.7857], ["O", 0.0733, 0.6619, 0.749], ["O", 0.5109, 0.509, 0.9638], ["O", 0.4342, 0.4257, 0.7324], ["B", 0.9356, 0.1183, 0.722], ["B", 0.3503, 0.1412, 0.7873], ["B", 0.3054, 0.174, 0.9337], ["O", 0.4179, 0.6864, 0.8585], ["O", 0.9397, 0.8188, 0.7681], ["B", 0.3175, 0.5029, 0.6505], ["O", 0.2898, 0.4757, 0.8911], ["O", 0.8053, 0.6328, 0.6362], ["O", 0.8265, 0.7556, 0.8692], ["B", 0.1746, 0.9036, 0.8335], ["O", 0.0557, 0.2162, 0.705], ["O", 0.3063, 0.6361, 0.6358], ["B", 0.8991, 0.871, 0.7432], ["B", 0.8606, 0.694, 0.8927], ["Mg", 0.2073, 0.7163, 0.6623], ["O", 0.1438, 0.972, 0.855], ["Mg", 0.0276, 0.2347, 0.6619], ["B", 0.2951, 0.7823, 0.8172], ["O", 0.1723, 0.8386, 0.632], ["B", 0.2489, 0.9696, 0.6484], ["Mg", 0.8539, 0.0368, 0.939], ["N", 0.1458, 0.3666, 0.9599], ["N", 0.8009, 0.7575, 0.7242], ["B", 0.8715, 0.3035, 0.9053], ["N", 0.8045, 0.127, 0.724], ["O", 0.914, 0.3476, 0.6775], ["O", 0.1977, 0.3583, 0.6343], ["O", 0.5955, 0.4702, 0.772]]}, "structure_after_r2scan": {"lattice_angstrom": [[9.228, 5.328, 0.0], [-9.228, 5.328, 0.0], [0.0, 0.0, 45.674]], "sites_fractional": [["Si", 0.9962, 0.4953, 0.5987], ["Si", 0.1633, 0.8305, 0.5968], ["Si", 0.9916, 0.9971, 0.6], ["Si", 0.1716, 0.3366, 0.5988], ["Si", 0.3277, 0.6609, 0.6], ["Si", 0.3247, 0.1527, 0.602], ["Si", 0.4961, 0.5055, 0.602], ["Si", 0.6671, 0.8288, 0.6], ["Si", 0.5054, 0.0052, 0.5997], ["Si", 0.6726, 0.329, 0.6027], ["Si", 0.825, 0.6549, 0.6017], ["Si", 0.8383, 0.1709, 0.5987], ["C", 0.1632, 0.6634, 0.5859], ["C", 0.3343, 0.9973, 0.5853], ["C", 0.1635, 0.1625, 0.5876], ["C", 0.3336, 0.5003, 0.5848], ["C", 0.4983, 0.8316, 0.5884], ["C", 0.4973, 0.3296, 0.5917], ["C", 0.6643, 0.6627, 0.5858], ["C", 0.8295, 0.9991, 0.586], ["C", 0.67, 0.1673, 0.5854], ["C", 0.8304, 0.4949, 0.5859], ["C", 0.9934, 0.8298, 0.5873], ["C", 0.0042, 0.3338, 0.5849], ["Si", 0.1659, 0.6654, 0.5446], ["Si", 0.3341, 0.0002, 0.5445], ["Si", 0.166, 0.1655, 0.5454], ["Si", 0.3338, 0.5004, 0.5444], ["Si", 0.4997, 0.8328, 0.5456], ["Si", 0.4998, 0.3328, 0.5466], ["Si", 0.6659, 0.6653, 0.5451], ["Si", 0.8323, 0.9997, 0.5448], ["Si", 0.6676, 0.1674, 0.5447], ["Si", 0.832, 0.4985, 0.545], ["Si", 0.9976, 0.8324, 0.5452], ["Si", 0.0009, 0.3336, 0.5443], ["C", 0.1667, 0.5, 0.5312], ["C", 0.3333, 0.8333, 0.5312], ["C", 0.1667, 1.0, 0.5312], ["C", 0.3333, 0.3333, 0.5312], ["C", 0.5, 0.6667, 0.5312], ["C", 0.5, 0.1667, 0.5312], ["C", 0.6667, 0.5, 0.5312], ["C", 0.8333, 0.8333, 0.5312], ["C", 0.6667, 1.0, 0.5312], ["C", 0.8333, 0.3333, 0.5312], ["C", 0.0, 0.6667, 0.5312], ["C", 0.0, 0.1667, 0.5312], ["Si", 0.1667, 0.5, 0.4897], ["Si", 0.3333, 0.8333, 0.4897], ["Si", 0.1667, 1.0, 0.4897], ["Si", 0.3333, 0.3333, 0.4897], ["Si", 0.5, 0.6667, 0.4897], ["Si", 0.5, 0.1667, 0.4897], ["Si", 0.6667, 0.5, 0.4897], ["Si", 0.8333, 0.8333, 0.4897], ["Si", 0.6667, 1.0, 0.4897], ["Si", 0.8333, 0.3333, 0.4897], ["Si", 0.0, 0.6667, 0.4897], ["Si", 0.0, 0.1667, 0.4897], ["C", 0.1667, 0.6667, 0.4759], ["C", 0.3333, 0.0, 0.4759], ["C", 0.1667, 0.1667, 0.4759], ["C", 0.3333, 0.5, 0.4759], ["C", 0.5, 0.8333, 0.4759], ["C", 0.5, 0.3333, 0.4759], ["C", 0.6667, 0.6667, 0.4759], ["C", 0.8333, 0.0, 0.4759], ["C", 0.6667, 0.1667, 0.4759], ["C", 0.8333, 0.5, 0.4759], ["C", 0.0, 0.8333, 0.4759], ["C", 0.0, 0.3333, 0.4759], ["Si", 0.1667, 0.6667, 0.4346], ["Si", 0.3333, 0.0, 0.4346], ["Si", 0.1667, 0.1667, 0.4346], ["Si", 0.3333, 0.5, 0.4346], ["Si", 0.5, 0.8333, 0.4346], ["Si", 0.5, 0.3333, 0.4346], ["Si", 0.6667, 0.6667, 0.4346], ["Si", 0.8333, 0.0, 0.4346], ["Si", 0.6667, 0.1667, 0.4346], ["Si", 0.8333, 0.5, 0.4346], ["Si", 0.0, 0.8333, 0.4346], ["Si", 0.0, 0.3333, 0.4346], ["C", 1.0, 0.5, 0.421], ["C", 0.1667, 0.8333, 0.421], ["C", 0.0, 0.0, 0.421], ["C", 0.1667, 0.3333, 0.421], ["C", 0.3333, 0.6667, 0.421], ["C", 0.3333, 0.1667, 0.421], ["C", 0.5, 0.5, 0.421], ["C", 0.6667, 0.8333, 0.421], ["C", 0.5, 1.0, 0.421], ["C", 0.6667, 0.3333, 0.421], ["C", 0.8333, 0.6667, 0.421], ["C", 0.8333, 0.1667, 0.421], ["Si", 1.0, 0.5, 0.3795], ["Si", 0.1667, 0.8333, 0.3795], ["Si", 0.0, 0.0, 0.3795], ["Si", 0.1667, 0.3333, 0.3795], ["Si", 0.3333, 0.6667, 0.3795], ["Si", 0.3333, 0.1667, 0.3795], ["Si", 0.5, 0.5, 0.3795], ["Si", 0.6667, 0.8333, 0.3795], ["Si", 0.5, 1.0, 0.3795], ["Si", 0.6667, 0.3333, 0.3795], ["Si", 0.8333, 0.6667, 0.3795], ["Si", 0.8333, 0.1667, 0.3795], ["C", 0.1667, 0.6667, 0.3657], ["C", 0.3333, 0.0, 0.3657], ["C", 0.1667, 0.1667, 0.3657], ["C", 0.3333, 0.5, 0.3657], ["C", 0.5, 0.8333, 0.3657], ["C", 0.5, 0.3333, 0.3657], ["C", 0.6667, 0.6667, 0.3657], ["C", 0.8333, 0.0, 0.3657], ["C", 0.6667, 0.1667, 0.3657], ["C", 0.8333, 0.5, 0.3657], ["C", 0.0, 0.8333, 0.3657], ["C", 0.0, 0.3333, 0.3657], ["H", 0.1667, 0.6667, 0.3423], ["H", 0.3333, 0.0, 0.3423], ["H", 0.1667, 0.1667, 0.3423], ["H", 0.3333, 0.5, 0.3423], ["H", 0.5, 0.8333, 0.3423], ["H", 0.5, 0.3333, 0.3423], ["H", 0.6667, 0.6667, 0.3423], ["H", 0.8333, 0.0, 0.3423], ["H", 0.6667, 0.1667, 0.3423], ["H", 0.8333, 0.5, 0.3423], ["H", 0.0, 0.8333, 0.3423], ["H", 0.0, 0.3333, 0.3423], ["Si", 0.0037, 0.5058, 0.0003], ["Si", 0.1683, 0.8343, 0.9993], ["Si", 0.0007, 0.0036, 0.9998], ["Si", 0.165, 0.3357, 0.9997], ["Si", 0.3338, 0.6632, 0.9993], ["Si", 0.3331, 0.1671, 0.9992], ["Si", 0.5014, 0.5007, 0.9997], ["Si", 0.6698, 0.8342, 0.0015], ["Si", 0.5004, 0.0007, 0.9997], ["Si", 0.6672, 0.3372, 0.0], ["Si", 0.8334, 0.6743, 0.9996], ["Si", 0.8407, 0.1726, 0.0012], ["C", 0.1697, 0.6693, 0.014], ["C", 0.3345, 0.0017, 0.0133], ["C", 0.1677, 0.1701, 0.0129], ["C", 0.3342, 0.4987, 0.0135], ["C", 0.5004, 0.8329, 0.0126], ["C", 0.4997, 0.3334, 0.0135], ["C", 0.6657, 0.6669, 0.0147], ["C", 0.8345, 0.0023, 0.0146], ["C", 0.6685, 0.169, 0.013], ["C", 0.8358, 0.5053, 0.0123], ["C", 0.0029, 0.837, 0.0134], ["C", 0.0031, 0.3397, 0.0148], ["Si", 0.1671, 0.6671, 0.055], ["Si", 0.3334, 0.0003, 0.0547], ["Si", 0.167, 0.1676, 0.0547], ["Si", 0.3332, 0.4993, 0.0549], ["Si", 0.4995, 0.8326, 0.0548], ["Si", 0.4995, 0.333, 0.0549], ["Si", 0.6663, 0.6664, 0.0554], ["Si", 0.8336, 0.0001, 0.0554], ["Si", 0.6666, 0.1668, 0.0548], ["Si", 0.8343, 0.5013, 0.0547], ["Si", 0.0005, 0.8339, 0.0548], ["Si", 0.0009, 0.3347, 0.0555], ["C", 0.1667, 0.5, 0.0688], ["C", 0.3333, 0.8333, 0.0688], ["C", 0.1667, 1.0, 0.0688], ["C", 0.3333, 0.3333, 0.0688], ["C", 0.5, 0.6667, 0.0688], ["C", 0.5, 0.1667, 0.0688], ["C", 0.6667, 0.5, 0.0688], ["C", 0.8333, 0.8333, 0.0688], ["C", 0.6667, 1.0, 0.0688], ["C", 0.8333, 0.3333, 0.0688], ["C", 0.0, 0.6667, 0.0688], ["C", 0.0, 0.1667, 0.0688], ["Si", 0.1667, 0.5, 0.1103], ["Si", 0.3333, 0.8333, 0.1103], ["Si", 0.1667, 1.0, 0.1103], ["Si", 0.3333, 0.3333, 0.1103], ["Si", 0.5, 0.6667, 0.1103], ["Si", 0.5, 0.1667, 0.1103], ["Si", 0.6667, 0.5, 0.1103], ["Si", 0.8333, 0.8333, 0.1103], ["Si", 0.6667, 1.0, 0.1103], ["Si", 0.8333, 0.3333, 0.1103], ["Si", 0.0, 0.6667, 0.1103], ["Si", 0.0, 0.1667, 0.1103], ["C", 0.1667, 0.6667, 0.1241], ["C", 0.3333, 0.0, 0.1241], ["C", 0.1667, 0.1667, 0.1241], ["C", 0.3333, 0.5, 0.1241], ["C", 0.5, 0.8333, 0.1241], ["C", 0.5, 0.3333, 0.1241], ["C", 0.6667, 0.6667, 0.1241], ["C", 0.8333, 0.0, 0.1241], ["C", 0.6667, 0.1667, 0.1241], ["C", 0.8333, 0.5, 0.1241], ["C", 0.0, 0.8333, 0.1241], ["C", 0.0, 0.3333, 0.1241], ["Si", 0.1667, 0.6667, 0.1654], ["Si", 0.3333, 0.0, 0.1654], ["Si", 0.1667, 0.1667, 0.1654], ["Si", 0.3333, 0.5, 0.1654], ["Si", 0.5, 0.8333, 0.1654], ["Si", 0.5, 0.3333, 0.1654], ["Si", 0.6667, 0.6667, 0.1654], ["Si", 0.8333, 0.0, 0.1654], ["Si", 0.6667, 0.1667, 0.1654], ["Si", 0.8333, 0.5, 0.1654], ["Si", 0.0, 0.8333, 0.1654], ["Si", 0.0, 0.3333, 0.1654], ["C", 1.0, 0.5, 0.179], ["C", 0.1667, 0.8333, 0.179], ["C", 0.0, 0.0, 0.179], ["C", 0.1667, 0.3333, 0.179], ["C", 0.3333, 0.6667, 0.179], ["C", 0.3333, 0.1667, 0.179], ["C", 0.5, 0.5, 0.179], ["C", 0.6667, 0.8333, 0.179], ["C", 0.5, 1.0, 0.179], ["C", 0.6667, 0.3333, 0.179], ["C", 0.8333, 0.6667, 0.179], ["C", 0.8333, 0.1667, 0.179], ["Si", 1.0, 0.5, 0.2205], ["Si", 0.1667, 0.8333, 0.2205], ["Si", 0.0, 0.0, 0.2205], ["Si", 0.1667, 0.3333, 0.2205], ["Si", 0.3333, 0.6667, 0.2205], ["Si", 0.3333, 0.1667, 0.2205], ["Si", 0.5, 0.5, 0.2205], ["Si", 0.6667, 0.8333, 0.2205], ["Si", 0.5, 1.0, 0.2205], ["Si", 0.6667, 0.3333, 0.2205], ["Si", 0.8333, 0.6667, 0.2205], ["Si", 0.8333, 0.1667, 0.2205], ["C", 0.1667, 0.6667, 0.2343], ["C", 0.3333, 0.0, 0.2343], ["C", 0.1667, 0.1667, 0.2343], ["C", 0.3333, 0.5, 0.2343], ["C", 0.5, 0.8333, 0.2343], ["C", 0.5, 0.3333, 0.2343], ["C", 0.6667, 0.6667, 0.2343], ["C", 0.8333, 0.0, 0.2343], ["C", 0.6667, 0.1667, 0.2343], ["C", 0.8333, 0.5, 0.2343], ["C", 0.0, 0.8333, 0.2343], ["C", 0.0, 0.3333, 0.2343], ["H", 0.1667, 0.6667, 0.2577], ["H", 0.3333, 0.0, 0.2577], ["H", 0.1667, 0.1667, 0.2577], ["H", 0.3333, 0.5, 0.2577], ["H", 0.5, 0.8333, 0.2577], ["H", 0.5, 0.3333, 0.2577], ["H", 0.6667, 0.6667, 0.2577], ["H", 0.8333, 0.0, 0.2577], ["H", 0.6667, 0.1667, 0.2577], ["H", 0.8333, 0.5, 0.2577], ["H", 0.0, 0.8333, 0.2577], ["H", 0.0, 0.3333, 0.2577], ["O", 0.8251, 0.1736, 0.7966], ["Mg", 0.3445, 0.828, 0.9436], ["O", 0.614, 0.3966, 0.7054], ["Mg", 0.5639, 0.2684, 0.8929], ["O", 0.5033, 0.3431, 0.8621], ["Mg", 0.4165, 0.8411, 0.8734], ["Mg", 0.1887, 0.1361, 0.7298], ["O", 0.85, 0.8938, 0.6804], ["Mg", 0.9871, 0.0015, 0.8512], ["O", 0.277, 0.4869, 0.6787], ["O", 0.5317, 0.6188, 0.8984], ["Mg", 0.2091, 0.9039, 0.8909], ["Mg", 0.4082, 0.0163, 0.7067], ["B", 0.6666, 0.0176, 0.7301], ["O", 0.0612, 0.4196, 0.7496], ["O", 0.038, 0.5157, 0.9626], ["O", 0.1153, 0.2155, 0.8541], ["B", 0.6027, 0.6755, 0.652], ["B", 0.7712, 0.7805, 0.951], ["B", 0.4561, 0.4281, 0.7627], ["O", 0.1155, 0.4172, 0.8323], ["Mg", 0.4637, 0.6379, 0.8139], ["B", 0.8707, 0.3437, 0.6485], ["O", 0.2498, 0.8532, 0.731], ["Mg", 0.0585, 0.6075, 0.9172], ["N", 0.2758, 0.8399, 0.8394], ["O", 0.6435, 0.6583, 0.6802], ["O", 0.3732, 0.18, 0.8177], ["O", 0.864, 0.2027, 0.6344], ["O", 0.1348, 0.6322, 0.7021], ["O", 0.8132, 0.8404, 0.9232], ["Mg", 0.543, 0.3796, 0.8159], ["O", 0.5946, 0.1352, 0.6826], ["N", 0.3482, 0.4256, 0.7837], ["Mg", 0.0894, 0.3741, 0.8777], ["Mg", 0.6739, 0.1761, 0.9498], ["O", 0.3977, 0.0329, 0.784], ["Mg", 0.3086, 0.273, 0.876], ["Mg", 0.6282, 0.5442, 0.8688], ["Mg", 0.1211, 0.4349, 0.706], ["B", 0.9804, 0.488, 0.7467], ["Mg", 0.365, 0.468, 0.9346], ["B", 0.4093, 0.5815, 0.8819], ["O", 0.9515, 0.4269, 0.895], ["Mg", 0.9279, 0.0764, 0.7819], ["O", 0.1104, 0.2384, 0.8011], ["O", 0.7496, 0.5416, 0.9027], ["B", 0.8318, 0.9022, 0.6511], ["N", 0.69, 0.8174, 0.6378], ["O", 0.689, 0.8341, 0.9651], ["B", 0.7631, 0.7664, 0.6962], ["Mg", 0.3644, 0.8623, 0.7647], ["O", 0.6039, 0.5792, 0.8279], ["N", 0.86, 0.1872, 0.9642], ["Mg", 0.0323, 0.8712, 0.9416], ["N", 0.3138, 0.6964, 0.7955], ["N", 0.9595, 0.0097, 0.7409], ["O", 0.2934, 0.0982, 0.6371], ["O", 0.6694, 0.3416, 0.9642], ["Mg", 0.7611, 0.7692, 0.826], ["O", 0.1712, 0.8301, 0.9635], ["O", 0.6388, 0.8438, 0.8095], ["O", 0.9813, 0.4775, 0.6345], ["B", 0.9991, 0.862, 0.7938], ["O", 0.089, 0.8251, 0.8077], ["N", 0.7121, 0.21, 0.9055], ["B", 0.6029, 0.1576, 0.6537], ["B", 0.1146, 0.2928, 0.8294], ["O", 0.4659, 0.0488, 0.8898], ["O", 0.3243, 0.1616, 0.9635], ["O", 0.8381, 0.4213, 0.7395], ["O", 0.5316, 0.9531, 0.7355], ["B", 0.1479, 0.7131, 0.7266], ["O", 0.5035, 0.9991, 0.9637], ["O", 0.9619, 0.9999, 0.6366], ["B", 0.1689, 0.5077, 0.9603], ["N", 0.3091, 0.6318, 0.9615], ["O", 0.9949, 0.0069, 0.9644], ["N", 0.482, 0.5411, 0.6393], ["O", 0.2839, 0.9252, 0.6744], ["O", 0.7746, 0.939, 0.8527], ["Mg", 0.4703, 0.0674, 0.8258], ["O", 0.6703, 0.272, 0.8158], ["B", 0.6634, 0.9293, 0.8336], ["O", 0.6032, 0.9368, 0.9032], ["O", 0.3962, 0.2829, 0.9177], ["Mg", 0.7333, 0.5347, 0.7399], ["B", 0.5998, 0.0619, 0.8985], ["Mg", 0.663, 0.4771, 0.6639], ["B", 0.9925, 0.2625, 0.9469], ["B", 0.472, 0.3253, 0.7156], ["O", 0.9963, 0.7432, 0.9049], ["O", 0.3758, 0.1834, 0.7109], ["O", 0.522, 0.0381, 0.6351], ["N", 0.7003, 0.3097, 0.6415], ["O", 0.2023, 0.0403, 0.919], ["O", 0.9435, 0.9352, 0.8093], ["N", 0.251, 0.1562, 0.772], ["Mg", 0.674, 0.5023, 0.9433], ["B", 0.7505, 0.2263, 0.8057], ["O", 0.58, 0.9845, 0.8421], ["N", 0.9683, 0.2314, 0.9157], ["N", 0.8257, 0.6931, 0.9623], ["Mg", 0.6915, 0.8234, 0.8898], ["O", 0.2586, 0.7587, 0.9053], ["Mg", 0.7608, 0.2785, 0.7069], ["B", 0.2469, 0.2737, 0.7857], ["Mg", 0.1797, 0.4797, 0.7862], ["O", 0.0564, 0.638, 0.75], ["O", 0.5083, 0.5, 0.964], ["O", 0.4205, 0.4007, 0.7329], ["B", 0.934, 0.1011, 0.7214], ["B", 0.3372, 0.1191, 0.7896], ["B", 0.3056, 0.1587, 0.9338], ["O", 0.4158, 0.6634, 0.8587], ["O", 0.9386, 0.8019, 0.7677], ["B", 0.3161, 0.5005, 0.6504], ["O", 0.2887, 0.4529, 0.8912], ["O", 0.8011, 0.6266, 0.6363], ["O", 0.8239, 0.7355, 0.8692], ["B", 0.1623, 0.8737, 0.8343], ["O", 0.0547, 0.202, 0.7049], ["O", 0.3036, 0.6324, 0.6358], ["B", 0.8969, 0.8544, 0.743], ["B", 0.8595, 0.6764, 0.8928], ["Mg", 0.1984, 0.7024, 0.663], ["O", 0.1344, 0.9471, 0.8553], ["Mg", 0.0266, 0.2252, 0.6618], ["B", 0.2877, 0.7588, 0.8175], ["O", 0.1701, 0.8333, 0.6327], ["B", 0.2556, 0.9631, 0.649], ["Mg", 0.8429, 0.0234, 0.9389], ["N", 0.1447, 0.358, 0.9601], ["N", 0.7963, 0.7409, 0.7242], ["B", 0.8704, 0.2849, 0.9056], ["N", 0.8014, 0.1068, 0.7229], ["O", 0.9152, 0.34, 0.6776], ["O", 0.1971, 0.3553, 0.6346], ["O", 0.5864, 0.4487, 0.7719]]}, "definitions": "The barrier for holes is the channel's valence edge less the insulator's, and that for electrons is the insulator's conduction edge less the channel's. By our own rule, the glass's valence edge passes over one filled level for every 20 anions, which in oxides usually puts it 0.2 to 0.7 eV under the highest, and with nitrogen can put it further. Its conduction edge passes over up to as many empty levels that are spread over fewer than ten atoms.", "run_times": ["r²SCAN and HSE06 on the channel's crystal (8 atoms): 8 s on 16 vCPUs (Intel Xeon).", "melt, quench and vibrations of the glass with PET-MAD, 6 runs (137 atoms): 1,331 to 2,767 s each on 4 vCPUs (AMD EPYC, Intel Xeon).", "r²SCAN relaxation of the glass in the DFT code, 6 runs (137 atoms): 206 to 700 s each on 16 vCPUs (AMD EPYC, Intel Xeon).", "levels of the glass in the DFT code, once with HSE06 and twice with dielectric-dependent PBE0, 6 runs (137 atoms): 286 to 802 s each on 16 vCPUs (AMD EPYC, Intel Xeon).", "melt and quench of the insulator on the channel with PET-MAD, 10 runs (307 atoms): 1,260 to 2,042 s each on 16 vCPUs (AMD EPYC).", "r²SCAN relaxation of the stack in the DFT code, 10 runs (403 atoms): 172 to 356 s each on 16 vCPUs (AMD EPYC, Intel Xeon)."]}